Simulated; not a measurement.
{"series": "the step X–H + HF → X–F + H₂ (X is the site's own atom), at the dangling bonds in a stack of SiO₂ on relaxed Si₀.₂₅Ge₀.₇₅(001)", "what_changes": "the site", "about": "These values are gathered from the members' own records, and the series may have further members that aren't given here. A pair of members is compared in the methods that have both. The methods disagree on it if two put it in opposite orders, each by more than any stated margin, and it's otherwise too close to tell if one is within that margin. Signs are counted likewise. A percentage is null where the mean size is within the margin. Agreement between methods doesn't show that they're right.", "quantities": [{"quantity": "the barrier from the start, in eV", "methods_and_checks": ["Plane-wave PAW DFT, with waves that fade out about a cutoff of 510 eV and end at 561, the one k-point (¼, ¼, ¼) and 0.01 eV of Gaussian smearing. A learned potential proposed each route, and r²SCAN and HSE06 each relaxed its ends and its elastic band, unless a member's note says otherwise. The other hybrids are single points on HSE06's path, and the other functionals on r²SCAN's. Each member has its own lowest route, so the partner atoms can differ, as well as what the series changes. A route has a start and an end. Each is this route's own local minimum, with the reactants or the products side by side, and their lowest form can lie well under it. A site alone was relaxed once from the clean stack's structure, with no search for lower forms. Against 10 measured activation energies of H₂'s reaction with dangling bonds and of the H's loss, with zero-point terms, HSE06 was 0.35 eV off on average (16% of their size). That missed our marks, but beat predicting no change between like cases. The others' mean misses were: HISS 0.36 eV (17%), r²SCAN 0.39 eV (18%). At the Si and Ge of a channel, its barriers counted from H₂ in the gas were on average 0.33 eV too low (21%), and its energies to free an H atom 0.48 eV too high (18%). Some of the measured barriers count from H₂ dissolved in the oxide, which could move that first error by 0.1 eV (6%) either way. Those are all in Si, SiGe, SiC or SiO₂, and no other material's, passivant's or step's energy was checked. On SiO₂ on relaxed Si₀.₂₅Ge₀.₇₅(001): The alloy's order has two planes of pure Ge and two of half Ge in turn, which a trend with depth will follow."], "members": [{"member": "a dangling bond on Ge, backed by two Ge and one Si, at H109, 0.5 Å into the Si₀.₂₅Ge₀.₇₅ from interface 2, relaxed Si₀.₂₅Ge₀.₇₅(001) under SiO₂", "note": "In r²SCAN another route's end, with the products placed otherwise, lies 0.62 eV under this one's, so the barrier from there is that much higher.", "HSE06": 1.7, "HISS": 1.84, "r²SCAN": 1.58, "r²SCAN+rVV10": 1.58, "RPBE": 1.49}, {"member": "a dangling bond on Ge, backed by two Si and one Ge, at H106, 0.9 Å into the Si₀.₂₅Ge₀.₇₅ from interface 1, relaxed Si₀.₂₅Ge₀.₇₅(001) under SiO₂", "note": "In HSE06 and r²SCAN the program warned that an end may lie above its minimum, which would make the barrier from it too low.", "HSE06": 1.86, "HISS": 2.03, "r²SCAN": 1.75, "r²SCAN+rVV10": 1.74, "RPBE": 1.69}], "agreement": {"margin": 0.05, "all methods": {"on_each_member's_sign": {"agree": 2, "disagree": 0}, "on_each_pair's_order": {"agree": 1, "disagree": 0}}, "HISS against HSE06": {"on_each_member's_sign": {"agree": 2, "disagree": 0}, "on_each_pair's_order": {"agree": 1, "disagree": 0}, "mean_difference": 0.155, "mean_absolute_difference_as_percent_of_the_mean_size": 8.7, "mean_absolute_difference_in_changes_between_members_as_percent_of_their_mean_size": 18.7}, "r²SCAN against HSE06": {"on_each_member's_sign": {"agree": 2, "disagree": 0}, "on_each_pair's_order": {"agree": 1, "disagree": 0}, "mean_difference": -0.115, "mean_absolute_difference_as_percent_of_the_mean_size": 6.5, "mean_absolute_difference_in_changes_between_members_as_percent_of_their_mean_size": 6.2}, "r²SCAN+rVV10 against HSE06": {"on_each_member's_sign": {"agree": 2, "disagree": 0}, "on_each_pair's_order": {"agree": 1, "disagree": 0}, "mean_difference": -0.12, "mean_absolute_difference_as_percent_of_the_mean_size": 6.7, "mean_absolute_difference_in_changes_between_members_as_percent_of_their_mean_size": 0.0}, "RPBE against HSE06": {"on_each_member's_sign": {"agree": 2, "disagree": 0}, "on_each_pair's_order": {"agree": 1, "disagree": 0}, "mean_difference": -0.19, "mean_absolute_difference_as_percent_of_the_mean_size": 10.7, "mean_absolute_difference_in_changes_between_members_as_percent_of_their_mean_size": 25.0}}}, {"quantity": "the reverse barrier, in eV", "methods_and_checks": ["Plane-wave PAW DFT, with waves that fade out about a cutoff of 510 eV and end at 561, the one k-point (¼, ¼, ¼) and 0.01 eV of Gaussian smearing. A learned potential proposed each route, and r²SCAN and HSE06 each relaxed its ends and its elastic band, unless a member's note says otherwise. The other hybrids are single points on HSE06's path, and the other functionals on r²SCAN's. Each member has its own lowest route, so the partner atoms can differ, as well as what the series changes. A route has a start and an end. Each is this route's own local minimum, with the reactants or the products side by side, and their lowest form can lie well under it. A site alone was relaxed once from the clean stack's structure, with no search for lower forms. Against 10 measured activation energies of H₂'s reaction with dangling bonds and of the H's loss, with zero-point terms, HSE06 was 0.35 eV off on average (16% of their size). That missed our marks, but beat predicting no change between like cases. The others' mean misses were: HISS 0.36 eV (17%), r²SCAN 0.39 eV (18%). At the Si and Ge of a channel, its barriers counted from H₂ in the gas were on average 0.33 eV too low (21%), and its energies to free an H atom 0.48 eV too high (18%). Some of the measured barriers count from H₂ dissolved in the oxide, which could move that first error by 0.1 eV (6%) either way. Those are all in Si, SiGe, SiC or SiO₂, and no other material's, passivant's or step's energy was checked. On SiO₂ on relaxed Si₀.₂₅Ge₀.₇₅(001): The alloy's order has two planes of pure Ge and two of half Ge in turn, which a trend with depth will follow."], "members": [{"member": "a dangling bond on Ge, backed by two Ge and one Si, at H109, 0.5 Å into the Si₀.₂₅Ge₀.₇₅ from interface 2, relaxed Si₀.₂₅Ge₀.₇₅(001) under SiO₂", "note": "In r²SCAN another route's end, with the products placed otherwise, lies 0.62 eV under this one's, so the barrier from there is that much higher.", "HSE06": 1.07, "HISS": 1.22, "r²SCAN": 1.05, "r²SCAN+rVV10": 1.04, "RPBE": 0.9}, {"member": "a dangling bond on Ge, backed by two Si and one Ge, at H106, 0.9 Å into the Si₀.₂₅Ge₀.₇₅ from interface 1, relaxed Si₀.₂₅Ge₀.₇₅(001) under SiO₂", "note": "In HSE06 and r²SCAN the program warned that an end may lie above its minimum, which would make the barrier from it too low.", "HSE06": 0.97, "HISS": 1.08, "r²SCAN": 0.92, "r²SCAN+rVV10": 0.91, "RPBE": 0.88}], "agreement": {"margin": 0.05, "all methods": {"on_each_member's_sign": {"agree": 2, "disagree": 0}, "on_each_pair's_order": {"agree": 0, "disagree": 0, "too_close_to_tell": 1}}, "HISS against HSE06": {"on_each_member's_sign": {"agree": 2, "disagree": 0}, "on_each_pair's_order": {"agree": 1, "disagree": 0}, "mean_difference": 0.13, "mean_absolute_difference_as_percent_of_the_mean_size": 12.7, "mean_absolute_difference_in_changes_between_members_as_percent_of_their_mean_size": 40.0}, "r²SCAN against HSE06": {"on_each_member's_sign": {"agree": 2, "disagree": 0}, "on_each_pair's_order": {"agree": 1, "disagree": 0}, "mean_difference": -0.035, "mean_absolute_difference_as_percent_of_the_mean_size": 3.4, "mean_absolute_difference_in_changes_between_members_as_percent_of_their_mean_size": 30.0}, "r²SCAN+rVV10 against HSE06": {"on_each_member's_sign": {"agree": 2, "disagree": 0}, "on_each_pair's_order": {"agree": 1, "disagree": 0}, "mean_difference": -0.045, "mean_absolute_difference_as_percent_of_the_mean_size": 4.4, "mean_absolute_difference_in_changes_between_members_as_percent_of_their_mean_size": 30.0}, "RPBE against HSE06": {"on_each_member's_sign": {"agree": 2, "disagree": 0}, "on_each_pair's_order": {"agree": 0, "disagree": 0, "too_close_to_tell": 1}, "mean_difference": -0.13, "mean_absolute_difference_as_percent_of_the_mean_size": 12.7, "mean_absolute_difference_in_changes_between_members_as_percent_of_their_mean_size": 80.0}}}, {"quantity": "the reaction energy, in eV", "methods_and_checks": ["Plane-wave PAW DFT, with waves that fade out about a cutoff of 510 eV and end at 561, the one k-point (¼, ¼, ¼) and 0.01 eV of Gaussian smearing. A learned potential proposed each route, and r²SCAN and HSE06 each relaxed its ends and its elastic band, unless a member's note says otherwise. The other hybrids are single points on HSE06's path, and the other functionals on r²SCAN's. Each member has its own lowest route, so the partner atoms can differ, as well as what the series changes. A route has a start and an end. Each is this route's own local minimum, with the reactants or the products side by side, and their lowest form can lie well under it. A site alone was relaxed once from the clean stack's structure, with no search for lower forms. Against 10 measured activation energies of H₂'s reaction with dangling bonds and of the H's loss, with zero-point terms, HSE06 was 0.35 eV off on average (16% of their size). That missed our marks, but beat predicting no change between like cases. The others' mean misses were: HISS 0.36 eV (17%), r²SCAN 0.39 eV (18%). At the Si and Ge of a channel, its barriers counted from H₂ in the gas were on average 0.33 eV too low (21%), and its energies to free an H atom 0.48 eV too high (18%). Some of the measured barriers count from H₂ dissolved in the oxide, which could move that first error by 0.1 eV (6%) either way. Those are all in Si, SiGe, SiC or SiO₂, and no other material's, passivant's or step's energy was checked. On SiO₂ on relaxed Si₀.₂₅Ge₀.₇₅(001): The alloy's order has two planes of pure Ge and two of half Ge in turn, which a trend with depth will follow."], "members": [{"member": "a dangling bond on Ge, backed by two Ge and one Si, at H109, 0.5 Å into the Si₀.₂₅Ge₀.₇₅ from interface 2, relaxed Si₀.₂₅Ge₀.₇₅(001) under SiO₂", "note": "In r²SCAN another route's end, with the products placed otherwise, lies 0.62 eV under this one's, so the barrier from there is that much higher.", "HSE06": 0.63, "HISS": 0.62, "r²SCAN": 0.54, "r²SCAN+rVV10": 0.54, "RPBE": 0.59}, {"member": "a dangling bond on Ge, backed by two Si and one Ge, at H106, 0.9 Å into the Si₀.₂₅Ge₀.₇₅ from interface 1, relaxed Si₀.₂₅Ge₀.₇₅(001) under SiO₂", "note": "In HSE06 and r²SCAN the program warned that an end may lie above its minimum, which would make the barrier from it too low.", "HSE06": 0.89, "HISS": 0.95, "r²SCAN": 0.83, "r²SCAN+rVV10": 0.83, "RPBE": 0.81}], "agreement": {"margin": 0.05, "all methods": {"on_each_member's_sign": {"agree": 2, "disagree": 0}, "on_each_pair's_order": {"agree": 1, "disagree": 0}}, "HISS against HSE06": {"on_each_member's_sign": {"agree": 2, "disagree": 0}, "on_each_pair's_order": {"agree": 1, "disagree": 0}, "mean_difference": 0.025, "mean_absolute_difference_as_percent_of_the_mean_size": 4.6, "mean_absolute_difference_in_changes_between_members_as_percent_of_their_mean_size": 26.9}, "r²SCAN against HSE06": {"on_each_member's_sign": {"agree": 2, "disagree": 0}, "on_each_pair's_order": {"agree": 1, "disagree": 0}, "mean_difference": -0.075, "mean_absolute_difference_as_percent_of_the_mean_size": 9.9, "mean_absolute_difference_in_changes_between_members_as_percent_of_their_mean_size": 11.5}, "r²SCAN+rVV10 against HSE06": {"on_each_member's_sign": {"agree": 2, "disagree": 0}, "on_each_pair's_order": {"agree": 1, "disagree": 0}, "mean_difference": -0.075, "mean_absolute_difference_as_percent_of_the_mean_size": 9.9, "mean_absolute_difference_in_changes_between_members_as_percent_of_their_mean_size": 11.5}, "RPBE against HSE06": {"on_each_member's_sign": {"agree": 2, "disagree": 0}, "on_each_pair's_order": {"agree": 1, "disagree": 0}, "mean_difference": -0.06, "mean_absolute_difference_as_percent_of_the_mean_size": 7.9, "mean_absolute_difference_in_changes_between_members_as_percent_of_their_mean_size": 15.4}}}, {"quantity": "the top's height over the separated reactants, with the site neutral, any molecule in the gas and any carrier at the band edge of Si₀.₂₅Ge₀.₇₅, in eV", "methods_and_checks": ["Plane-wave PAW DFT, with waves that fade out about a cutoff of 510 eV and end at 561, the one k-point (¼, ¼, ¼) and 0.01 eV of Gaussian smearing. A learned potential proposed each route, and r²SCAN and HSE06 each relaxed its ends and its elastic band, unless a member's note says otherwise. The other hybrids are single points on HSE06's path, and the other functionals on r²SCAN's. Each member has its own lowest route, so the partner atoms can differ, as well as what the series changes. A route has a start and an end. Each is this route's own local minimum, with the reactants or the products side by side, and their lowest form can lie well under it. A site alone was relaxed once from the clean stack's structure, with no search for lower forms. Against 10 measured activation energies of H₂'s reaction with dangling bonds and of the H's loss, with zero-point terms, HSE06 was 0.35 eV off on average (16% of their size). That missed our marks, but beat predicting no change between like cases. The others' mean misses were: HISS 0.36 eV (17%), r²SCAN 0.39 eV (18%). At the Si and Ge of a channel, its barriers counted from H₂ in the gas were on average 0.33 eV too low (21%), and its energies to free an H atom 0.48 eV too high (18%). Some of the measured barriers count from H₂ dissolved in the oxide, which could move that first error by 0.1 eV (6%) either way. Those are all in Si, SiGe, SiC or SiO₂, and no other material's, passivant's or step's energy was checked. On SiO₂ on relaxed Si₀.₂₅Ge₀.₇₅(001): The alloy's order has two planes of pure Ge and two of half Ge in turn, which a trend with depth will follow."], "members": [{"member": "a dangling bond on Ge, backed by two Ge and one Si, at H109, 0.5 Å into the Si₀.₂₅Ge₀.₇₅ from interface 2, relaxed Si₀.₂₅Ge₀.₇₅(001) under SiO₂", "note": "In r²SCAN another route's end, with the products placed otherwise, lies 0.62 eV under this one's, so the barrier from there is that much higher.", "HSE06": 1.7, "HISS": 1.8, "r²SCAN": 1.4, "r²SCAN+rVV10": 1.25, "RPBE": 1.74}, {"member": "a dangling bond on Ge, backed by two Si and one Ge, at H106, 0.9 Å into the Si₀.₂₅Ge₀.₇₅ from interface 1, relaxed Si₀.₂₅Ge₀.₇₅(001) under SiO₂", "note": "In HSE06 and r²SCAN the program warned that an end may lie above its minimum, which would make the barrier from it too low.", "HSE06": 1.76, "HISS": 1.88, "r²SCAN": 1.49, "r²SCAN+rVV10": 1.33, "RPBE": 1.84}], "agreement": {"margin": 0.05, "all methods": {"on_each_member's_sign": {"agree": 2, "disagree": 0}, "on_each_pair's_order": {"agree": 1, "disagree": 0}}, "HISS against HSE06": {"on_each_member's_sign": {"agree": 2, "disagree": 0}, "on_each_pair's_order": {"agree": 1, "disagree": 0}, "mean_difference": 0.11, "mean_absolute_difference_as_percent_of_the_mean_size": 6.4, "mean_absolute_difference_in_changes_between_members_as_percent_of_their_mean_size": 33.3}, "r²SCAN against HSE06": {"on_each_member's_sign": {"agree": 2, "disagree": 0}, "on_each_pair's_order": {"agree": 1, "disagree": 0}, "mean_difference": -0.285, "mean_absolute_difference_as_percent_of_the_mean_size": 16.5, "mean_absolute_difference_in_changes_between_members_as_percent_of_their_mean_size": 50.0}, "r²SCAN+rVV10 against HSE06": {"on_each_member's_sign": {"agree": 2, "disagree": 0}, "on_each_pair's_order": {"agree": 1, "disagree": 0}, "mean_difference": -0.44, "mean_absolute_difference_as_percent_of_the_mean_size": 25.4, "mean_absolute_difference_in_changes_between_members_as_percent_of_their_mean_size": 33.3}, "RPBE against HSE06": {"on_each_member's_sign": {"agree": 2, "disagree": 0}, "on_each_pair's_order": {"agree": 1, "disagree": 0}, "mean_difference": 0.06, "mean_absolute_difference_as_percent_of_the_mean_size": 3.5, "mean_absolute_difference_in_changes_between_members_as_percent_of_their_mean_size": 66.7}}}, {"quantity": "the reaction energy between the separated reactants and products, in eV", "methods_and_checks": ["Plane-wave PAW DFT, with waves that fade out about a cutoff of 510 eV and end at 561, the one k-point (¼, ¼, ¼) and 0.01 eV of Gaussian smearing. A learned potential proposed each route, and r²SCAN and HSE06 each relaxed its ends and its elastic band, unless a member's note says otherwise. The other hybrids are single points on HSE06's path, and the other functionals on r²SCAN's. Each member has its own lowest route, so the partner atoms can differ, as well as what the series changes. A route has a start and an end. Each is this route's own local minimum, with the reactants or the products side by side, and their lowest form can lie well under it. A site alone was relaxed once from the clean stack's structure, with no search for lower forms. Against 10 measured activation energies of H₂'s reaction with dangling bonds and of the H's loss, with zero-point terms, HSE06 was 0.35 eV off on average (16% of their size). That missed our marks, but beat predicting no change between like cases. The others' mean misses were: HISS 0.36 eV (17%), r²SCAN 0.39 eV (18%). At the Si and Ge of a channel, its barriers counted from H₂ in the gas were on average 0.33 eV too low (21%), and its energies to free an H atom 0.48 eV too high (18%). Some of the measured barriers count from H₂ dissolved in the oxide, which could move that first error by 0.1 eV (6%) either way. Those are all in Si, SiGe, SiC or SiO₂, and no other material's, passivant's or step's energy was checked. On SiO₂ on relaxed Si₀.₂₅Ge₀.₇₅(001): The alloy's order has two planes of pure Ge and two of half Ge in turn, which a trend with depth will follow."], "members": [{"member": "a dangling bond on Ge, backed by two Ge and one Si, at H109, 0.5 Å into the Si₀.₂₅Ge₀.₇₅ from interface 2, relaxed Si₀.₂₅Ge₀.₇₅(001) under SiO₂", "note": "In r²SCAN another route's end, with the products placed otherwise, lies 0.62 eV under this one's, so the barrier from there is that much higher.", "HSE06": -0.11, "HISS": -0.11, "r²SCAN": -0.33, "r²SCAN+rVV10": -0.38, "RPBE": -0.17}, {"member": "a dangling bond on Ge, backed by two Si and one Ge, at H106, 0.9 Å into the Si₀.₂₅Ge₀.₇₅ from interface 1, relaxed Si₀.₂₅Ge₀.₇₅(001) under SiO₂", "note": "In HSE06 and r²SCAN the program warned that an end may lie above its minimum, which would make the barrier from it too low.", "HSE06": -0.18, "HISS": -0.19, "r²SCAN": -0.4, "r²SCAN+rVV10": -0.45, "RPBE": -0.24}], "agreement": {"margin": 0.05, "all methods": {"on_each_member's_sign": {"agree": 2, "disagree": 0}, "on_each_pair's_order": {"agree": 1, "disagree": 0}}, "HISS against HSE06": {"on_each_member's_sign": {"agree": 2, "disagree": 0}, "on_each_pair's_order": {"agree": 1, "disagree": 0}, "mean_difference": -0.005, "mean_absolute_difference_as_percent_of_the_mean_size": 3.4, "mean_absolute_difference_in_changes_between_members_as_percent_of_their_mean_size": 14.3}, "r²SCAN against HSE06": {"on_each_member's_sign": {"agree": 2, "disagree": 0}, "on_each_pair's_order": {"agree": 1, "disagree": 0}, "mean_difference": -0.22, "mean_absolute_difference_as_percent_of_the_mean_size": 151.7, "mean_absolute_difference_in_changes_between_members_as_percent_of_their_mean_size": 0.0}, "r²SCAN+rVV10 against HSE06": {"on_each_member's_sign": {"agree": 2, "disagree": 0}, "on_each_pair's_order": {"agree": 1, "disagree": 0}, "mean_difference": -0.27, "mean_absolute_difference_as_percent_of_the_mean_size": 186.2, "mean_absolute_difference_in_changes_between_members_as_percent_of_their_mean_size": 0.0}, "RPBE against HSE06": {"on_each_member's_sign": {"agree": 2, "disagree": 0}, "on_each_pair's_order": {"agree": 1, "disagree": 0}, "mean_difference": -0.06, "mean_absolute_difference_as_percent_of_the_mean_size": 41.4, "mean_absolute_difference_in_changes_between_members_as_percent_of_their_mean_size": 0.0}}}]}